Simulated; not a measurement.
{"formula": "Cd4TeSe3", "space_group": "R3m", "property": "point defect", "of": {"defect": "Cd vacancy", "site": ["Cd", "3a", 0, 0, 0]}, "method": {"name": "r²SCAN+rVV10 supercell at one k-point, searched from several starting structures in PBEsol, corrected for its size, and set against HSE06's band edges", "program": "VASP 6.6.1, with our DFT code for the band edges and the permittivity, and pydefect 0.10.1 for the correction", "known_error": "This sort of defect wasn't checked systematically, but donors' levels deeper than 0.1 eV were 0.4 eV from measured ones on average, and anion vacancies' 0.6 eV; formation energies were 0.5 eV off for Schottky and Frenkel pairs, nearly all in halides, and a like calculation of neutral oxygen vacancies was 0.8 eV off."}, "notes": ["At a charge of 0 or above, the vacancy's holes can bond the anions around it in many ways. So further starting structures brought those anions together, or moved one towards the empty site. The most promising new structures, if any, were also relaxed in r²SCAN+rVV10, and count where it finds them clearly lower. A still lower one isn't ruled out.", "Only the nearest neighbours are listed, so longer bonds may be left out.", "The remaining notes are on the crystal's structure and ground state.", "The ground state's two gaps alone don't show whether spin–orbit coupling has inverted the bands.", "With spin–orbit coupling a gap in r²SCAN+rVV10 is usually too narrow, unless the bands are inverted, so it needn't be nearer the real one than the gap without."], "caution": "Some of these results are doubtful; see the notes after them.", "values": {"host_band_gap_eV": 0.92, "stable_charges": [0, -1, -2], "further_charges_may_be_stable": true, "transition_levels": [{"charges": "0/-1", "above_valence_band_eV": null, "below_conduction_band_eV": null}, {"charges": "-1/-2", "above_valence_band_eV": 0.61, "below_conduction_band_eV": 0.3}], "formation_energy_with_fermi_level_at_valence_band_top_eV": {"+1": 1.59, "0": null, "-1": 1.68, "-2": 2.29}, "formation_energy_with_fermi_level_in_mid_gap_eV": 1.22, "growth_for_these_energies": {"favours_the_defect": "most", "chemical_potentials_from_elements_at_0_K_eV": {"Cd": -1.03}, "in_equilibrium_with": ["the phases into which the crystal would decompose, in its place", "elemental Te", "solid CdTe from the Materials Project"]}, "opposite_growth": {"chemical_potentials_from_elements_at_0_K_eV": {"Cd": 0.0}, "in_equilibrium_with": ["the phases into which the crystal would decompose, in its place", "elemental Cd"], "adds_to_formation_energy_eV": 1.03}, "unpaired_electrons": {"-1": 1, "-2": 0}}, "structure": {"cell": {"a": 4.388, "c": 42.991}, "sites": [["Cd", "3a", 0, 0, 0], ["Cd", "3a", 0, 0, 0.2419], ["Cd", "3a", 0, 0, 0.4943], ["Cd", "3a", 0, 0, 0.747], ["Te", "3a", 0, 0, 0.3074], ["Se", "3a", 0, 0, 0.0612], ["Se", "3a", 0, 0, 0.5559], ["Se", "3a", 0, 0, 0.8085]], "relaxed_in": "r²SCAN+rVV10", "starting_structure": "a calculated one from the Alexandria database"}, "ground_state": {"method": "r²SCAN+rVV10", "program": "our DFT code", "energy_above_hull_meV_per_atom": 14, "magnetic_order": "none"}, "notes_on_the_results": {"notes": ["Charges from +4 to −2 were calculated, in a supercell of 56 atoms whose images lie 11.6 Å apart. There, at one mean-value k-point, away from Γ, VASP relaxed 28 defect structures with PBEsol, and then, with r²SCAN+rVV10, the best at each charge that the defect held. A relaxation stops, often at its first step in the second functional, once it is predicted to gain under 4 meV more in the first or 8 meV in the second, and that gain is counted. One that runs out of steps may have up to 50 meV left. The size correction (after Kumagai and Oba) uses a static permittivity of 9.8 to 10.0 by axis, from our DFT code's perturbation theory with r²SCAN. That functional gives this crystal a direct gap of only 0.53 eV, so the permittivity is a rough one, from a coarse k-mesh that avoids the points of high symmetry. Of three sites it is on the one that is lowest at a charge of −2, by 0.30 and 0.34 eV in PBEsol. Its other charges were started only there, and on another site its levels may differ. Of the four sites that Cd has, only three were calculated.", "Aligned by the mean electrostatic potential, HSE06's valence-band top lies 0.22 eV below r²SCAN+rVV10's, and its conduction-band bottom 0.24 eV above r²SCAN+rVV10's, whose gap is 0.46 eV with the supercell's settings. These values leave out spin–orbit coupling, which narrows the ground state's gap by 0.26 eV. Unless it is said below, a deep level stays put while those edges move, so its depth changes by that edge's shift.", "The level (0/−1) isn't given: a further hole may well be held like the one before it, but this method can't show how deeply. Whatever that state's energy, the charges +1 and −1 cross 0.05 eV above the valence-band top and 0.87 eV below the conduction-band bottom, so the acceptor level is at least that deep. At a charge of −1 the hole has a wide orbital made of the band's own states, so that hole's energy is counted from the valence-band top, and moves with it from r²SCAN to HSE06.", "At a charge of −2, its nearest Se (at first 2.63 Å away) moves about 0.3 Å inwards, and its 3 nearest Te (at first 2.77 Å away) move about 0.4 Å inwards. At a charge of −1, with one unpaired electron and 53% of the atoms' spin on two Te, its nearest Se (at first 2.63 Å away) moves about 0.25 Å inwards, and its 3 nearest Te (at first 2.77 Å away) move about 0.4 Å inwards. At a charge of +1, with one unpaired electron and 71% of the atoms' spin on two Te, one Te atom nearby moves 1.2 Å towards the site, and then has 2 Te at 2.83 to 3.29 Å and 2 Cd at 2.95 to 3.09 Å.", "At a charge of +2 it or the atoms near it can rearrange, but the best such structure that was found misses being stable by 0.19 eV where it comes nearest: one Te atom nearby moves 1.7 Å towards the site, and then has 2 Te at 2.79 Å and 1 Cd at 3.17 Å.", "These energies put the crystal 14 meV per atom above its competing phases of other formulas, which is within the functional's error, so it is taken as level with them, which narrows the chemical potentials' range or fixes them.", "The following capture's numbers are only for information, and aren't settled, since a carrier has a wide orbital, which so small a cell confines. At a charge of −2 the defect can capture a hole from the valence-band top, which frees 0.61 eV. The atoms then move, by 2.9 amu^½ Å in mass-weighted distance, and give 0.21 eV to phonons, so the emission peaks at 0.40 eV. Of that relaxation, 0.08 eV is the correction for the cell's size, mostly for the ions' polarisation beyond it. The motion and its forces are only those within the cell. By the forces that set off that motion, the phonons' mean energy is 16 meV, and so the Huang–Rhys factor is 13. That makes the band 0.14 eV wide at half its height in the cold, and 0.25 eV at 300 K. The two states' parabolas cross 0.20 eV up, which is the classical barrier to capture without light. Any error in HSE06's gap passes into these energies.", "These further numbers aren't settled. By r²SCAN+rVV10's own states, at +4, +3, +2, +1, 0, −1 and −2, (0/−1) lies 0.06 eV inside the valence band. A carrier in a wide orbital is counted from its band edge there, and moves with it from r²SCAN to HSE06. The energy of so spread a hole depends on the cell. At its one k-point, the perfect crystal's highest filled level lies 0.17 eV below the valence-band top.", "Whether a charge more positive than 0 is stable isn't known, since that turns on an energy that this method can't give.", "These numbers aren't settled, and are only for information. With the Fermi level at the valence-band top, the formation energy came out at 3.22 eV at a charge of +4, 2.46 eV at +3, 1.77 eV at +2 and 1.59 eV or less at 0. A bound isn't a run's energy, but that of the next charge with a weakly bound carrier added.", "The remaining notes are on the crystal's structure and ground state.", "Another structure of this formula, one from the Materials Project in space group Pmm2, lies 6 meV per atom below the crystal.", "In r²SCAN+rVV10, a gap as narrow as this crystal's is often half the real one, or less."]}, "run_times": {"this_property": ["Our DFT code, r²SCAN single point, 2 runs (8 atoms): 10 s (49 k-points) and 12 s (196 k-points) on 4 vCPUs (AMD EPYC).", "Our DFT code, r²SCAN single point with band energies, 3 runs (8 atoms): from 11 s (100 k-points, bands at 4 k-points) to 22 s (98 k-points, bands at 59 k-points) on 4 vCPUs (AMD EPYC), summing to 45 s.", "Our DFT code, HSE06 single point (8 atoms, 100 k-points): 40 min on 16 vCPUs (AMD EPYC).", "Our DFT code, r²SCAN DFPT permittivity and Born charges with their ground state (8 atoms, 49 k-points): 7.3 min on 4 vCPUs (AMD EPYC).", "Our DFT code, r²SCAN DFPT Γ-point phonons with their ground state (8 atoms, 49 k-points): 9.7 min on 16 vCPUs (AMD EPYC).", "pydefect, finite-size charge corrections, 31 runs: 2 to 4 s each on 4 vCPUs, summing to 69 s.", "Its runs, timed or not, include those on the perfect crystal, and any on an element, but not those behind its hull of competing phases."]}}